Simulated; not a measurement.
{"formula": "C16H16ClNO2", "space_group": "P-1", "property": "spin–orbit splittings at the band edges", "method": {"name": "r²SCAN with spin–orbit coupling", "program": "dft", "known_error": "In our tests on 11 semiconductors with no atom heavier than tellurium, r²SCAN's split-off energies were typically 5% under the measured ones (in Carrier and Wei, arXiv:cond-mat/0403409), while its gaps are usually too narrow, and its spin splittings have had only one test against measurement (Sakano et al., arXiv:1205.3005)."}, "notes": ["The bands, and so the gap, were made self-consistent with spin–orbit coupling, with no atom moved.", "The crystal has an inversion, which with time reversal keeps every level twofold, so no band's spins are split.", "Coordinates of k are in the reciprocal axes of the conventional cell.", "The remaining notes are on the crystal's structure and ground state.", "In a crystal of molecules, the gap in r²SCAN+rVV10 was typically 35 to 45% narrower than by G₀W₀ in our tests."], "values": {"r²SCAN_gap_without_the_coupling_eV": 2.82, "r²SCAN_gap_with_the_coupling_eV": 2.82, "valence_top_at": "zone-boundary point k = (0, 0.5, 0)", "conduction_bottom_at": "zone-boundary point k = (0, 0.5, 0)", "valence_spin_splitting_meV": 0, "valence_spin_splitting_coefficient_α_eV_Å": 0, "conduction_spin_splitting_meV": 0, "conduction_spin_splitting_coefficient_α_eV_Å": 0}, "structure": {"cell": {"a": 5.693, "b": 7.515, "c": 15.758, "alpha": 81.88, "beta": 89.79, "gamma": 85.74}, "sites": [["C", "2i", 0.0152, 0.4332, 0.1993], ["C", "2i", 0.0775, 0.4381, 0.3504], ["C", "2i", 0.1304, 0.6469, 0.6317], ["C", "2i", 0.1483, 0.4794, 0.2662], ["C", "2i", 0.1889, 0.9686, 0.1803], ["C", "2i", 0.196, 0.6529, 0.7819], ["C", "2i", 0.2434, 0.9841, 0.2642], ["C", "2i", 0.27, 0.8628, 0.0391], ["C", "2i", 0.267, 0.6913, 0.6966], ["C", "2i", 0.2908, 0.1475, 0.5769], ["C", "2i", 0.3374, 0.7012, 0.8502], ["C", "2i", 0.3464, 0.8805, 0.1287], ["C", "2i", 0.3793, 0.1768, 0.7504], ["C", "2i", 0.4093, 0.7186, 0.9968], ["C", "2i", 0.4373, 0.1896, 0.8354], ["C", "2i", 0.4592, 0.9093, 0.2999], ["H", "2i", 0.0332, 0.5778, 0.9183], ["H", "2i", 0.0189, 0.0245, 0.1539], ["H", "2i", 0.0862, 0.829, 0.0417], ["H", "2i", 0.1211, 0.0537, 0.3034], ["H", "2i", 0.1822, 0.4718, 0.4024], ["H", "2i", 0.139, 0.0882, 0.6093], ["H", "2i", 0.21, 0.2349, 0.7249], ["H", "2i", 0.2716, 0.9922, -0.0029], ["H", "2i", 0.3076, 0.5476, 0.251], ["H", "2i", 0.2741, 0.2936, 0.5766], ["H", "2i", 0.2987, 0.1167, 0.5115], ["H", "2i", 0.3093, 0.2592, 0.8728], ["H", "2i", 0.4282, 0.7571, 0.6818], ["H", "2i", 0.4193, 0.2386, 0.0269], ["H", "2i", 0.439, 0.5989, 0.0444], ["H", "2i", 0.5022, 0.7637, 0.8329], ["O", "2i", 0.0891, 0.4703, 0.1187], ["O", "2i", 0.4943, 0.9299, 0.383], ["N", "2i", 0.2694, 0.6705, 0.9283], ["Cl", "2i", 0.221, 0.6996, 0.5261]], "relaxed_in": "r²SCAN+rVV10", "starting_structure": "a measured one from the Crystallography Open Database"}, "ground_state": {"method": "r²SCAN+rVV10", "program": "dft", "energy_above_hull_meV_per_atom": 226, "magnetic_order": "none"}, "notes_on_the_results": {"notes": ["Without the coupling, neither edge is a threefold level that lies clear of the other bands, so no split-off energy is given."]}, "run_times": {"this_property": ["r²SCAN single point, 2 runs (72 atoms): 10 s (18 k-points) and 24 s (60 k-points) on 16 vCPUs (Intel Xeon).", "r²SCAN single point with band energies, 3 runs (72 atoms, 18 k-points): from 11 s (bands at 30 k-points) to 36 s (bands at 32 k-points) on 16 vCPUs, summing to 65 s.", "r²SCAN+SOC single point with band energies (72 atoms, 18 k-points, with a search for the band edges over many further k-points): 64 s on 16 vCPUs (Intel Xeon).", "Together these used 43 vCPU-minutes."]}}